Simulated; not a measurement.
{"formula": "NaSrVF6", "space_group": "P312", "property": "magnetic ground state among collinear orders", "method": {"name": "r²SCAN+U (U = 1 eV on V)", "program": "dft", "known_error": "On oxides and halides with a U in our tests, it told rightly whether a magnet has a net moment or is an antiferromagnet in 158 of 184, missed measured ordered moments by 0.3 μB on average, and gave an order to 10 of 11 that really have none. Its competing phases and elements may have used any of our builds. Put on one zero, their energies agreed within 0.13 meV per atom in nine of ten, but about one magnetic run in fifty ended in another state."}, "notes": ["The moments are spins alone, and a site's is that within a sphere whose radius is about 0.4 of its atom's shortest bond.", "In our tests on five chlorides and bromides, the gap in r²SCAN with a U was up to 1.5 eV too narrow. We have tested no fluoride, whose gap may be several eV too narrow."], "caution": "Some of these results are doubtful; see the notes after them.", "structure": {"cell": {"a": 5.518, "c": 5.075}, "sites": [["Na", "1a", 0, 0, 0], ["Sr", "1d", "1/3", "2/3", 0.5], ["V", "1e", "2/3", "1/3", 0], ["F", "6l", 0.3742, 0.0428, 0.7831]], "relaxed_in": "r²SCAN+U (U = 1 eV on V)", "starting_structure": "a calculated one from the Alexandria database"}, "values": {"magnetic_order": "ferromagnetic", "kind_of_order_is_decided_in_this_method": false, "net_moment_μB_per_formula_unit": 2.0, "magnetisation_T": 0.17, "site_moments_μB": {"V": 1.55}}, "ground_state": {"method": "r²SCAN+U", "program": "dft", "energy_above_hull_meV_per_atom": 22}, "notes_on_the_results": {"notes": ["The lowest orders that were compared lie within 1 meV per magnetic atom of each other, so in this method the crystal would order only below about 10 K, if at all, unless other pairs of spins couple more strongly.", "Another structure of this formula, one from the Materials Project in space group P2_12_12_1, lies 13 meV per atom below the crystal.", "The magnetic order is undecided, since the lowest states are too close to rank with confidence. One of them has opposed spins and no net moment, and the values are for another.", "This is the lowest state found from six collinear starts. With the full k-points, and relaxed only where that promised a gain, the best other state, in which the share of V–V pairs that are opposed is all at 5.08 Å and none at 5.52 Å, lies within 0.1 meV per V of it. The gap depends on the order: in r²SCAN+U and on the same k-points, another state, with opposed spins and no net moment, has a gap that is 0.05 eV wider.", "The electrons with a U may settle in several states, and this is the lowest that a search found in this cell."]}}